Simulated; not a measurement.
{"formula": "Ba2Pd4Ga3Ge", "space_group": "P-4m2", "property": "plasma frequency and Fermi velocity", "method": {"name": "r²SCAN", "program": "The DFT code and BoltzTraP2 26.3.1", "known_error": "In our tests on 28 metals, its plasma frequencies missed the measured ones by 13% in the median and were mostly too high, most of all in the magnets Fe and FeSn, at 1.7 and 2.6 times the measured."}, "notes": ["BoltzTraP2 interpolated the bands from 252 irreducible k-points. The sums over the Fermi surface are at 300 K, without spin–orbit coupling. The plasma frequency is Drude's, unscreened. All electrons are taken to have one mean free path λ, which isn't calculated. Correlations that make electrons heavier are left out."], "structure": {"cell": {"a": 4.535, "c": 10.32}, "sites": [["Ba", "2g", 0, 0.5, 0.2488], ["Pd", "1a", 0, 0, 0], ["Pd", "1b", 0.5, 0.5, 0], ["Pd", "2g", 0, 0.5, 0.6229], ["Ga", "1c", 0.5, 0.5, 0.5], ["Ga", "2g", 0, 0.5, 0.8837], ["Ge", "1d", 0, 0, 0.5]], "relaxed_in": "r²SCAN", "starting_structure": "a calculated one from the Alexandria database"}, "values": {"plasma_frequency_eV": 4.18, "rms_fermi_velocity_1e5_m_per_s": 5.1, "resistivity_times_mean_free_path_1e-16_ohm_m2": 15.5, "lowest_plasma_frequency_eV": 2.35, "highest_plasma_frequency_eV": 4.84, "resistivity_times_mean_free_path_along_best_axis_1e-16_ohm_m2": 11.6, "resistivity_times_mean_free_path_along_worst_axis_1e-16_ohm_m2": 44.8}, "ground_state": {"method": "r²SCAN", "program": "dft", "energy_above_hull_meV_per_atom": 62, "magnetic_order": "none"}, "notes_on_the_results": {"notes": ["The plasma frequency is 4.84 eV in the ab plane and 2.35 along c, with a root mean square of 4.18. On their own k-mesh, these sums have 0.55 states per eV and atom at the Fermi level.", "The resistivity times λ is 11.6 × 10⁻¹⁶ Ω m² in the ab plane and 44.8 along c, with a harmonic mean of 15.5."]}, "run_times": {"this_property": ["r²SCAN single point with band energies (10 atoms, 216 k-points, bands at 50 k-points): 34 s on 4 vCPUs (AMD EPYC).", "r²SCAN single point with band energies, 4 runs (10 atoms, 216 k-points): from 18 s (bands at 105 k-points) to 58 s (bands at 320 k-points) on 16 vCPUs (AMD EPYC), summing to 2.4 min.", "BoltzTraP2, band interpolation and Boltzmann transport, 3 runs (10 atoms, 10 bands): from 4 s (105 irreducible k-points) to 7 s (252 irreducible k-points) on 4 vCPUs (AMD EPYC), summing to 17 s.", "Together these used 41 vCPU-minutes."]}}